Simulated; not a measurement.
{"formula": "Ta7Fe6", "space_group": "R-3m", "property": "relaxed structure and formation energy", "method": {"name": "r²SCAN", "program": "dft", "known_error": "On magnetic metals in our tests, it missed measured formation enthalpies by 0.08 eV per atom and volumes by 2% on average. Its competing phases and elements may have used one too. Put on one zero, their energies agreed within 0.13 meV per atom in nine of ten, but about one magnetic run in fifty ended in another state."}, "notes": ["A learned potential took the relaxation's first steps, and DFT finished it. No distortion of lower symmetry was looked for, except any that an order of spins or orbitals brings, so the crystal may be unstable against one.", "The values with spin–orbit coupling rest on a further run, with no atom moved and the spins started along c. All the others leave it out.", "The hull is built from a list of measured and predicted phases of these elements, in the same method. Most of those were relaxed by a learned potential and then loosely by DFT, which in a few left the potential's cell as it was.", "In our tests the cohesive energies of 22 transition metals missed by 0.4 eV per atom on average, and a compound carries its elements' errors in proportion.", "The states at the Fermi level are averaged over about 0.1 eV.", "A label such as Ta1 counts that element's sites, in the structure's order.", "The formation energy is relative to bcc Ta and ferromagnetic bcc Fe.", "Our list of phases has no other structure of this formula, so none was compared.", "r²SCAN puts the magnetic metals Cr, Fe and Co too low in energy beside many of their compounds, so one that has been made can seem unstable, most of all where that element is among its competing phases. In our tests, the formation energies of CoSb, Co₂P, Zr₂Co, HfCo₂, FeGe, FeSi and Cr₃Si lay about 0.1 to 0.2 eV per atom above measured ones, but those of Pt's alloys with Cr or Fe (CrPt₃, FePt, FePt₃ and Fe₃Pt) lay about as far below.", "r²SCAN can give a metal moments that are too large, or that the real one lacks, and can choose the wrong order."], "values": {"formation_energy_eV_per_atom": -0.089, "energy_above_hull_meV_per_atom": 0, "cohesive_energy_eV_per_atom": 6.53, "band_gap_eV": 0.0, "states_at_fermi_level_per_eV_per_atom": 0.72, "unenhanced_sommerfeld_coefficient_mJ_per_K2_per_mol_of_atoms": 1.7, "density_g_per_cm3": 13.8, "volume_Å3_per_atom": 14.83, "magnetic_order": "antiferromagnetic", "kind_of_order_is_decided_in_this_method": true, "net_moment_μB_per_formula_unit": 0.0, "formation_energy_with_spin_orbit_eV_per_atom": -0.096, "band_gap_with_spin_orbit_eV": 0.0, "states_at_fermi_level_with_spin_orbit_per_eV_per_atom": 0.75, "dimensions_of_bonding": 3, "is_polar": false, "nearest_neighbours_Å": {"Fe–Fe": 2.43, "Ta–Fe": 2.58, "Ta–Ta": 2.61}, "neighbours": {"Ta1": "6 Fe at 2.58 Å and 6 Ta at 2.88 Å [icosahedron]", "Ta2": "6 Fe (3 at 2.82 and 3 at 2.84 Å) and 9 Ta (3 at 2.85 and 6 at 3.13 Å)", "Ta3": "7 Ta (1 at 2.85, 3 at 2.88 and 3 at 2.97 Å) and 9 Fe (3 at 2.93 and 6 at 2.99 Å)", "Ta4": "8 Ta (1 at 2.61, 1 at 2.85 and 6 at 3.13 Å) and 6 Fe at 2.72 Å", "Fe": "4 Fe (2 at 2.43 and 2 at 2.50 Å) and 8 Ta at 2.58 to 2.99 Å [icosahedron]"}, "lowest_mixture_of_other_formulas": [{"formula": "Ta19Fe20", "space_group": "P-3m1", "share_of_atoms": 0.9, "formation_energy_eV_per_atom": -0.091, "structure_is_by_analogy": true}, {"formula": "Ta", "space_group": "P-42_1m", "share_of_atoms": 0.1, "formation_energy_eV_per_atom": -0.01, "lies_below_the_elements_reference": true, "structure_is_from": "the Materials Project"}], "energy_above_that_mixture_meV_per_atom": -6}, "structure": {"cell": {"a": 4.928, "c": 27.499}, "sites": [["Ta", "3a", 0, 0, 0], ["Ta", "6c", 0, 0, 0.1667], ["Ta", "6c", 0, 0, 0.3491], ["Ta", "6c", 0, 0, 0.4526], ["Fe", "18h", 0.1642, 0.8358, 0.7443]], "relaxed_in": "r²SCAN", "before_relaxation": {"source": "a calculated one from the Materials Project", "space_group": "R-3m", "cell": {"a": 4.939, "c": 27.054}, "sites": [["Ta", "3a", 0, 0, 0], ["Ta", "6c", 0, 0, 0.1669], ["Ta", "6c", 0, 0, 0.3476], ["Ta", "6c", 0, 0, 0.4509], ["Fe", "18h", 0.1634, 0.8366, 0.7447]]}}, "notes_on_the_results": {"notes": ["The relaxed crystal is itself among the listed phases, one from the Materials Project, and the Materials Project or the COD lists a sample in its space group."]}, "run_times": {"relaxation_and_ground_state": ["r²SCAN single point, 4 runs (13 atoms): from 10 s (256 k-points, light settings) to 29 s (256 k-points, spin-polarised, light settings) on 4 vCPUs (AMD EPYC), summing to 71 s.", "r²SCAN single point, 10 runs (spin-polarised): from 11 s to 26 s (both of those: 26 atoms, 128 k-points, light settings) on 16 vCPUs (AMD EPYC), summing to 3.1 min.", "r²SCAN relaxation, 3 runs (spin-polarised): from 14 s (13 atoms, 256 k-points, 7 steps) to 28 s (26 atoms, 100 k-points, 6 steps) on 16 vCPUs (AMD EPYC), summing to 64 s.", "r²SCAN single point, 7 runs (13 atoms, 256 k-points, spin-polarised, light settings): 14 s to 4.8 min each on 16 vCPUs (AMD EPYC), summing to 17 min.", "r²SCAN single point (13 atoms, 256 k-points, spin-polarised, light settings): 3.0 min on 32 vCPUs (AMD EPYC).", "r²SCAN single point with band energies (13 atoms, 500 k-points, bands at 150 k-points, spin-polarised): 50 s on 16 vCPUs (AMD EPYC).", "r²SCAN single point with density of states (13 atoms, 108 k-points, 864-point k-mesh for the density of states, spin-polarised): 19 s on 16 vCPUs (AMD EPYC).", "r²SCAN+SOC single point with density of states (13 atoms, 108 k-points, 864-point k-mesh for the density of states): 2.6 min on 16 vCPUs (AMD EPYC).", "Together these used 8.4 vCPU-hours."]}}